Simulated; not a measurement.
{"formula": "C10H8CaF4O6", "space_group": "C2/c", "property": "effective masses", "method": {"name": "r²SCAN+rVV10 without spin–orbit coupling or phonons, as the bare bands' conductivity masses, averaged over each edge's carriers at 300 K", "program": "The DFT code and BoltzTraP2 26.3.1"}, "notes": ["A carrier's mass is the harmonic mean over directions.", "The distance to the next band is the least at one k-point, among the states within 0.1 eV of the edge.", "A density-of-states mass gives the effective density of states at 300 K, and can lie under the conductivity mass where a band isn't parabolic.", "Values are capped at 50 mₑ. A heavier mass is only rough, and the interpolation's noise can make it far too light.", "Coordinates of k are in the reciprocal axes of the conventional cell.", "The remaining notes are on the crystal's structure and ground state.", "The gap in r²SCAN+rVV10 is typically 20 to 30% too narrow, by our tests."], "caution": "Some of these results are doubtful; see the notes after them.", "values": {"electron_mass_mₑ": 3.5, "electron_masses_by_direction_mₑ": {"along [101]": 2.5, "along b": 2.6, "at 19° from [10−1]": 14}, "electron_density_of_states_mass_mₑ": 3.5, "effective_density_of_conduction_states_at_300_K_per_cm3": 1.7e+20, "conduction_bottom_at": "zone-boundary point k = (0, 1, 0)", "distance_to_the_next_conduction_band_eV": 0.11, "hole_mass_mₑ": "over 50", "hole_masses_by_direction_mₑ": {"at 5° from a": 30, "at 5° from the normal to the ab plane": "over 50", "along b": "over 50"}, "hole_density_of_states_mass_mₑ": 18, "effective_density_of_valence_states_at_300_K_per_cm3": 2e+21, "valence_top_at": "zone-boundary point k = (0, 1, 0)", "distance_to_the_next_valence_band_eV": 0.0}, "structure": {"cell": {"a": 10.352, "b": 17.666, "c": 7.601, "beta": 100.83}, "sites": [["Ca", "4e", 0, 0.0305, 0.25], ["H", "8f", 0.1786, 0.1012, 0.5351], ["H", "8f", 0.1362, 0.4555, 0.5096], ["H", "8f", 0.126, 0.3596, 0.5783], ["H", "8f", 0.1792, 0.4317, 0.7402], ["C", "8f", 0.129, 0.2287, 1.0338], ["C", "8f", 0.1461, 0.0998, 0.8976], ["C", "8f", 0.179, 0.2999, 0.0833], ["C", "8f", 0.1993, 0.1772, 0.9499], ["C", "8f", 0.1818, 0.4123, 0.6048], ["O", "8f", 0.0922, 0.0638, 0.0066], ["O", "8f", 0.1564, 0.0743, 0.7469], ["O", "8f", 0.1841, 0.0992, 0.4078], ["F", "8f", 0.0094, 0.2114, 1.0626], ["F", "8f", 0.1056, 0.3474, 0.1592]], "relaxed_in": "r²SCAN+rVV10", "starting_structure": "a measured one from the Crystallography Open Database"}, "ground_state": {"method": "r²SCAN+rVV10", "program": "dft", "energy_above_hull_meV_per_atom": 318, "magnetic_order": "none"}, "notes_on_the_results": {"notes": ["Holes, whose edge lies at the zone-boundary point k = (0, 1, 0): 30.4 mₑ at 5° from a, 59 at 5° from the normal to the ab plane and over 11000 along b, with a harmonic mean of 60. Their density-of-states mass, with all bands and valleys, is 18.3 mₑ. At the edge's own wavevector, the next band lies 0.07 eV lower. Among the states within 0.1 eV of the edge, that vertical distance falls to zero.", "The remaining notes are on the crystal's structure and ground state.", "The crystal's relaxation moved far from the starting structure.", "Its volume ends 8% smaller than in the measured structure from which it began."], "on_the_method": {"known_error": "We have no test on bands as narrow as its electrons' and holes', whose masses depend strongly on the functional, and whose real carriers often hop as small polarons."}}, "run_times": {"this_property": ["r²SCAN+rVV10 single point with band energies, 6 runs (58 atoms, 16 k-points): from 11 s (bands at 1 k-point) to 76 s (bands at 185 k-points) on 16 vCPUs (AMD EPYC), summing to 5.0 min.", "BoltzTraP2, band interpolation and Boltzmann transport (58 atoms, 8 bands, 325 irreducible k-points): 5 s on 4 vCPUs (AMD EPYC).", "Together these used 80 vCPU-minutes."]}}